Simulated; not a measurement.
{"what": "The passage of one Sb atom through monolayer 1H-MoS₂ with three empty S columns about one ring.", "series": ["Metals through monolayer 1H-MoS₂ with three empty S columns about one ring (the metal changes)", "Sb through openings in monolayer 1H-MoS₂ (the opening changes)"], "method": "Plane-wave PAW DFT in our DFT code, with a smooth cutoff about 450 eV, Gaussian smearing of 0.01 eV, a dipole correction and a search for lower electronic states at each minimum and top. Structures, and every value that names no other method, are from r²SCAN+rVV10 on Γ alone, at its own lattice constant. The values of HSE06+rVV10, rev-vdW-DF2, RPBE are single points at those structures, and not their own minima or saddles. HSE06's rVV10 has our DFT code's own fitted damping. RPBE has no dispersion. Each value under energies includes the change that r²SCAN+rVV10 gave on a Γ-centred 3×3 k-mesh. The periodic cell is neutral, with one guest, and the sheet free-standing, with no substrate, metal film or field. Energies are static, with no zero-point or thermal terms, and with collinear spin and no spin–orbit coupling.", "search": "The learned potential PET-MAD-S 1.6 proposed the structures: it dropped the atom on up to ten spots of each face (or of one, where they're alike) and put it at 16 random places in the sheet, all within 2.4 Å of the defect's middle, and relaxed 13 ways through, of which 2 had their minima relaxed in DFT. The minima and tops given here were then relaxed in r²SCAN+rVV10, with every atom free and the cell fixed, the tops by a climbing elastic band. The atom was also dropped into the widest channel in r²SCAN+rVV10 itself. The path is the lowest over all those hops, which may be joined through copies by symmetry. Hops that looked far lower than the highest weren't climbed. No path was tried on which the atom stays behind in place of one of the sheet's, so a lower route may exist.", "lab_check": "The barriers are unchecked, as we found no measured one for a metal's passage through a known opening. Against related measurements, mostly on supported sheets or bulk crystals, r²SCAN+rVV10 missed two of our marks. Taking a top under the free atom's energy plus 0.3 eV as passable, it gave 4 of 5 reported outcomes (3 of them inferred with DFT's help), but not the only one that was blocked, Au at bilayer silica. For K on graphene it gave a binding 46% (0.46 eV) stronger, and a height just over 7% lower, than those on graphite, against marks of 25% and 7%. It met our marks on 6 bond lengths in graphene's holes (1.2% off on average; 4 are EXAFS fits of N-doped carbon powders) and on adatoms' sites and magnetism (5 of 6 right, but not Co's site).", "known_errors": "The search can miss a lower path or minimum. A second one, with other random starts and twice the effort, moved 5 of 58 random cases' barriers by over 0.1 eV: one down by 0.4 eV (53%), and four up by 8 to 14%. Another learned potential led DFT to a barrier over 0.1 eV lower in 2 of 27 (by 4 to 5%), and to such a deeper minimum in 1 of 28 (by 7% of its binding). Cells about twice as large moved 10 barriers by 0.05 eV on average (1.5% of their mean, but 45% of the smallest), and their binding energies by up to 7%, though the cases that depend most on the k-mesh weren't among them. In 4 cases VASP, on the same structures, differed by up to 0.02 eV in the barrier (at most 8%) and up to 0.13 eV in the binding energy (29% of that one).", "definitions": "A minimum counts if the guest has pulled none of the sheet's atoms from its place and lies within 3.2 Å of the defect's axis, or else only where no other was found. A landing is the lowest such one that an atom dropped from that side relaxed into, which can lie within the sheet, or at which the proposed paths stopped at over 2.1 Å from the middle on that side, if the way from there has the same top. A barrier is the path's top over that landing, so it leaves out the energy to get away again afterwards. The binding energy is the free atom's and the empty sheet's, less that of the deepest minimum that counts, which needn't lie on the path. A height is over the sheet's middle plane, as that lies about the atom. The solid metal is rhombohedral Sb.", "empty_sheet": {"cell": "Mo27S48", "unstrained_lattice_constant_A": 3.172, "faces_are_alike": true, "widest_straight_channel_radius_to_the_nuclei_A": 1.84, "cell_moment_muB": {"r²SCAN+rVV10": 2.0, "HSE06+rVV10": 2.0, "rev-vdW-DF2": 0.0, "RPBE": 2.0}, "highest_filled_and_lowest_empty_level_from_the_upper_vacuum_eV": {"r²SCAN+rVV10": [-5.76, -5.4], "HSE06+rVV10": [-6.04, -5.14]}, "about": "This is the lowest form that was found from starts near the plain cut. One whose atoms have hopped to other sites could be lower.", "largest_move_as_the_opening_relaxed_A": 0.34}, "free_atom_moment_muB": {"r²SCAN+rVV10": 3.0, "HSE06+rVV10": 3.0, "rev-vdW-DF2": 3.0, "RPBE": 3.0}, "outcome": "In r²SCAN+rVV10 the opening holds the atom 4.1 eV more tightly than the perfect sheet does, so getting away costs more than passing.", "energies": {"barrier_from_above_eV": {"r²SCAN+rVV10": 1.52, "HSE06+rVV10": 0.73, "rev-vdW-DF2": 1.77, "RPBE": 2.23}, "binding_energy_eV": {"r²SCAN+rVV10": 4.36, "HSE06+rVV10": 4.56, "rev-vdW-DF2": 4.62, "RPBE": 3.66}, "top_over_the_free_atom_eV": {"r²SCAN+rVV10": -2.83, "HSE06+rVV10": -3.84, "rev-vdW-DF2": -2.85, "RPBE": -1.43}, "deepest_minimum_over_the_solid_metal_eV": {"r²SCAN+rVV10": -1.57}, "top_over_the_solid_metal_eV": {"r²SCAN+rVV10": -0.04}, "deepest_minimum_over_an_adatom_on_the_perfect_sheet_eV": {"r²SCAN+rVV10": -4.08, "HSE06+rVV10": -4.26, "rev-vdW-DF2": -4.13, "RPBE": -3.86}, "top_over_an_adatom_on_the_perfect_sheet_eV": {"r²SCAN+rVV10": -2.56, "HSE06+rVV10": -3.53, "rev-vdW-DF2": -2.36, "RPBE": -1.63}}, "agreement": {"barrier_from_above": "The 4 functionals span 1.50 eV (99% of r²SCAN+rVV10's value), and agree on the sign.", "binding_energy": "The 4 functionals span 0.96 eV (22% of r²SCAN+rVV10's value), and agree on the sign.", "top_over_the_free_atom": "The 4 functionals span 2.41 eV (85% of r²SCAN+rVV10's value), and agree on the sign."}, "rates": {"about": "log₁₀ of the passages a second of an atom at the upper landing, by Arrhenius's law with an assumed, and not calculated, attempt frequency of 10¹³ per second. It leaves out getting away on the far side, and the atom's leaving by easier ways.", "at_100_C": {"r²SCAN+rVV10": -7.5, "HSE06+rVV10": 3.1, "rev-vdW-DF2": -10.9, "RPBE": -17.1, "spread_in_decades": 20.3}, "at_400_C": {"r²SCAN+rVV10": 1.6, "HSE06+rVV10": 7.5, "rev-vdW-DF2": -0.3, "RPBE": -3.7, "spread_in_decades": 11.2}}, "landing_from_above": {"height_A": 2.11, "nearest_neighbours_A": {"Mo": [2.7, 2.72, 2.95]}, "guest_hirshfeld_moment_muB": 0.03, "guest_bader_charge_e": -0.09, "sheet_bonds_opened": ["Mo–Mo from 2.84 to 3.39 Å"], "largest_move_of_a_sheet_atom_A": 0.57, "cell_moment_muB": {"r²SCAN+rVV10": 1.0, "HSE06+rVV10": 1.0, "rev-vdW-DF2": 1.0, "RPBE": 1.0}, "highest_filled_and_lowest_empty_level_from_the_upper_vacuum_eV": {"r²SCAN+rVV10": [-5.74, -5.37], "HSE06+rVV10": [-6.05, -5.3]}}, "top_of_the_path": {"height_A": -0.0, "nearest_neighbours_A": {"Mo": [2.52, 2.55, 2.72, 2.83]}, "guest_hirshfeld_moment_muB": 0.0, "guest_bader_charge_e": -0.63, "sheet_bonds_opened": ["Mo–Mo from 2.81 to 4.88 Å", "Mo–Mo from 2.84 to 3.88 Å"], "sheet_bonds_made": ["Mo–S from 3.97 to 2.53 Å", "Mo–S from 3.97 to 2.54 Å"], "largest_move_of_a_sheet_atom_A": 1.46, "cell_moment_muB": {"r²SCAN+rVV10": 1.0, "HSE06+rVV10": 1.0, "rev-vdW-DF2": 1.0, "RPBE": 1.0}, "highest_filled_and_lowest_empty_level_from_the_upper_vacuum_eV": {"r²SCAN+rVV10": [-5.66, -5.23], "HSE06+rVV10": [-5.94, -5.11]}, "energy_of_bending_the_sheet_alone_eV": 3.12}, "path": {"about": "From above to below, in r²SCAN+rVV10, without the finer mesh. Energies count from the landing from above, and the images' include the smearing's entropy.", "steps": [{"minimum_eV": 0.0, "height_A": 2.11, "nearest_neighbours_A": {"Mo": [2.7, 2.72, 2.95]}}, {"hop": "climbed", "top_eV": 1.48, "images_height_A": [2.11, 1.67, 1.29, 0.97, -0.0, -0.92, -1.34, -1.68, -2.11], "images_eV": [0.0, 0.2, 1.11, 1.07, 1.48, 1.09, 1.13, 0.21, 0.0], "images_cell_moment_muB": [1.0, 1.0, 1.0, 1.0, 1.0, 1.0, 1.0, 1.0, 1.0]}, {"minimum_eV": 0.0, "height_A": -2.11, "nearest_neighbours_A": {"Mo": [2.7, 2.72, 2.95]}}], "crosses_this_far_from_the_axis_A": 1.1}, "structures": {"about": "Cartesian positions in Å, from r²SCAN+rVV10, of the guest and of 24 of the sheet's atoms about its way.", "cell": [[14.276, 8.242, 0.0], [-14.276, 8.242, 0.0], [0.0, 0.0, 17.0]], "empty": ["Mo 3.05 1.74 0.00", "S -3.13 3.54 1.55", "S -3.13 3.54 -1.55", "Mo 0.00 1.65 0.00", "Mo -1.56 4.42 0.00", "S 0.00 3.32 1.59", "S 0.00 3.32 -1.59", "Mo 1.56 4.42 0.00", "S 3.13 3.54 1.55", "S 3.13 3.54 -1.55", "Mo -3.07 -3.56 0.00", "S -1.51 -4.49 1.54", "S -1.51 -4.49 -1.54", "Mo 0.00 -3.51 0.00", "Mo -1.57 -0.68 0.00", "Mo 1.57 -0.68 0.00", "S 2.95 -1.66 1.58", "S 2.95 -1.66 -1.58", "Mo -4.66 -0.88 0.00", "S -2.95 -1.66 1.58", "S -2.95 -1.66 -1.58", "S -4.67 0.93 1.55", "S -4.67 0.93 -1.55", "Mo -3.05 1.74 0.00"], "landing_from_above": ["Sb -0.56 0.27 2.12", "Mo 3.05 1.82 0.00", "S -3.09 3.55 1.55", "S -3.13 3.54 -1.52", "Mo 0.30 1.71 -0.01", "Mo -1.54 4.47 0.00", "S 0.09 3.48 1.54", "S 0.03 3.45 -1.59", "Mo 1.60 4.52 -0.04", "S 3.16 3.62 1.53", "S 3.16 3.59 -1.58", "Mo -3.13 -3.67 -0.06", "S -1.58 -4.55 1.52", "S -1.54 -4.55 -1.60", "Mo -0.10 -3.54 -0.02", "Mo -1.29 -1.18 -0.04", "Mo 1.41 -0.62 0.12", "S 2.91 -1.65 1.65", "S 2.85 -1.65 -1.48", "Mo -4.63 -0.90 0.00", "S -2.95 -1.85 1.52", "S -2.98 -1.75 -1.58", "S -4.62 0.90 1.56", "S -4.63 0.93 -1.52", "Mo -3.02 1.74 0.03"], "top_of_the_path": ["Sb -0.71 0.80 0.00", "Mo 3.46 1.53 0.00", "S -3.16 3.61 1.56", "S -3.16 3.61 -1.56", "Mo 1.21 2.48 0.00", "Mo -1.62 4.60 0.00", "S 0.05 3.81 1.57", "S 0.05 3.81 -1.57", "Mo 1.56 4.95 0.00", "S 2.99 3.47 1.50", "S 2.99 3.47 -1.50", "Mo -3.27 -3.79 0.00", "S -1.69 -4.63 1.60", "S -1.69 -4.63 -1.60", "Mo -0.26 -3.69 0.00", "Mo -1.45 -1.62 0.00", "Mo 1.80 -0.50 0.00", "S 3.02 -1.68 1.56", "S 3.02 -1.68 -1.56", "Mo -4.69 -0.93 0.00", "S -3.07 -1.95 1.59", "S -3.07 -1.95 -1.59", "S -4.71 0.88 1.56", "S -4.71 0.88 -1.56", "Mo -3.23 1.83 0.00"]}, "run_times": ["relaxation with r²SCAN+rVV10 in our DFT code (3 atoms): 6 s on 8 vCPUs (AMD EPYC).", "starting structures, relaxed by the learned potential PET-MAD-S 1.6 (75 atoms): 55 s on 4 vCPUs (AMD EPYC).", "r²SCAN+rVV10 relaxations in our DFT code, with searches for lower electronic states, 24 runs (75 to 76 atoms): 203 to 1,198 s each on 16 vCPUs (AMD EPYC, Intel Xeon).", "a search for resting places and paths, by the learned potential PET-MAD-S 1.6 (76 atoms): 558 s on 8 vCPUs (Intel Xeon).", "r²SCAN+rVV10 climbing elastic band in our DFT code, with a search for lower electronic states at its top, 2 runs (76 atoms): 1,356 to 1,832 s each on 16 vCPUs (AMD EPYC).", "single points in our DFT code, with searches for lower electronic states, by r²SCAN+rVV10, rev-vdW-DF2, RPBE, 4 runs (1 to 76 atoms): 48 to 998 s each on 16 vCPUs (AMD EPYC, Intel Xeon).", "HSE06+rVV10 single point in our DFT code, started from r²SCAN+rVV10's, with searches for lower electronic states, 2 runs (76 atoms): 50 to 75 s each on one H100.", "single points in our DFT code, with searches for lower electronic states, by r²SCAN+rVV10 (75 atoms): 1,557 s on 16 vCPUs (Intel Xeon).", "HSE06+rVV10 single point in our DFT code, started from r²SCAN+rVV10's, with searches for lower electronic states, 2 runs (1 to 75 atoms): 15 to 61 s each on one H200.", "r²SCAN+rVV10 relaxation of the solid metal in our DFT code (2 atoms): 16 s on 8 vCPUs (AMD EPYC)."]}